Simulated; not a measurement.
{"formula": "Rb2KEuI6", "space_group": "C2/m", "property": "band gap", "method": {"name": "HSE06, without phonons or spin–orbit coupling", "program": "our DFT code", "known_error": "In our tests on three rock-salt chalcogenides of divalent europium, HSE06's gap was 1 to 1.5 eV narrower than the measured one, and we have no test on its other compounds."}, "notes": ["The least direct gap is taken within one spin.", "With divalent europium this gap depends on the code: VASP's is usually about 0.3 eV narrower than our DFT code's.", "Spin–orbit coupling, which is left out, may narrow this gap.", "In our tests on 207 iodides, it took 0.2 eV off the gap in the median, and up to 0.5.", "HSE06's band edges were sought on its k-mesh, at points where the ground state's bands lie at or near their edges, and where its own levels pointed to a narrower gap. So a place that symmetry doesn't fix is usually taken from those bands, and is only rough.", "HSE06 with spin–orbit coupling isn't set up here for magnets.", "Coordinates of k are in the reciprocal axes of the conventional cell.", "The remaining notes are on the crystal's structure and ground state.", "r²SCAN can make the volume of a compound of divalent Eu 5% too small."], "caution": "The crystal's structure or ground state is in some doubt; see the notes after the results.", "structure": {"cell": {"a": 14.118, "b": 8.641, "c": 8.98, "beta": 120.3}, "sites": [["Rb", "4i", 0.2272, 0, 0.7189], ["K", "2a", 0, 0, 0], ["Eu", "2d", 0, 0.5, 0.5], ["I", "4i", 0.2752, 0, 0.1585], ["I", "8j", 0.0722, 0.2473, 0.3344]], "relaxed_in": "r²SCAN+rVV10", "starting_structure": "a guess, made by putting other elements into a known structure and scaling its cell"}, "values": {"band_gap_eV": 0.64, "gap_type": "indirect", "valence_top_at": "Γ", "conduction_bottom_at": "near k = (0.95, 0, −0.19)", "least_direct_gap_eV": 0.76, "least_direct_gap_at": "near k = (0.75, 0, −0.07)", "band_gap_with_spin_orbit_eV": null}, "ground_state": {"method": "r²SCAN+rVV10", "program": "our DFT code", "energy_above_hull_meV_per_atom": 56, "band_gap_eV": 0.0, "band_gap_with_spin_orbit_eV": 0.0, "magnetic_order": "ferromagnetic", "kind_of_order_is_decided_in_this_method": false}, "notes_on_the_results": {"notes": ["Both edges belong to the majority spin.", "The structure was relaxed as a metal's, since r²SCAN+rVV10 leaves it no gap.", "The remaining notes are on the crystal's structure and ground state.", "The crystal's relaxation began in space group Fm-3m with 10 atoms in the primitive cell, and didn't keep that symmetry.", "The magnetic order is undecided, since the lowest states are too close to rank with confidence.", "The ground state's Fermi level lies about 0.3 eV below a gap of about 3.7 eV, with 1 hole between them for every 10 atoms. r²SCAN puts europium's filled 4f states too high, which often closes a gap, and then makes its magnetic order unreliable. In that functional the crystal's electrons nearly fill whole bands, so the real one may well be a semiconductor.", "r²SCAN+rVV10 can choose the wrong magnetic order in a metal."]}, "run_times": {"this_property": ["Our DFT code, HSE06 single point with band energies, 4 runs (10 atoms, 36 k-points, spin-polarised): from 75 s (bands at 6 k-points) to 2.5 min (bands at 17 k-points) on 32 vCPUs (Intel Xeon), summing to 7.3 min.", "Our DFT code, PBEsol+U single point (10 atoms, 6 k-points, spin-polarised): 18 s on 4 vCPUs (Intel Xeon).", "Our DFT code, PBEsol+U search for the lowest filling of the orbitals (10 atoms, 6 k-points, spin-polarised, light settings): 3.2 min on 4 vCPUs (Intel Xeon).", "Our DFT code, PBEsol+U single point (10 atoms, 6 k-points, spin-polarised): 12 s on 4 vCPUs (Intel Xeon).", "Together these used 4.1 vCPU-hours."]}}